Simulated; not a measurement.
{"molecule": "Pb(OH)2", "what": "The cross section and rate for the ionisation of dihydroxolead by electrons, with its polarisability, in the gas", "formula": "H2O2Pb", "ligands": {"OH": "hydroxo"}, "about": "Each species is calculated as one molecule in vacuum, in its lowest form found. Molecules are chosen to fill series, and some have never been made.", "series": ["The ions of M(OH)2, in the gas", "The ions of PbX2, in the gas", "The ions of Pb(OH)ₙ, in the gas"], "method": {"structure": "The lowest form found of the neutral, a singlet, from starts that the learned potential OrbMol-v2 proposed. It was relaxed in ωB97X-D3(BJ), in PySCF.", "cross_section": "The binary-encounter-Bethe (BEB) model of Kim and Rudd (Phys. Rev. A 50, 3954), a formula with no fitted constant, on the binding and kinetic energies of Hartree–Fock orbitals from PySCF 2.15.1. Those are in def2-TZVP. The level with the largest share (91%) of the orbital that ωB97X-D3(BJ)'s ion lacks is moved to ωB97M-V's vertical ionisation energy, as is any that lies above that, and the others keep Hartree–Fock's energies, which are often too deep. The rates depend strongly on those levels, so they're rougher than the peak. It's the total over all the ions that a collision gives, but leaves out excitation followed by autoionisation. Orbitals of like energies are listed together. Atoms beyond Ne have that basis uncontracted, and SBKJC core potentials, after Huo and Kim (Chem. Phys. Lett. 319, 576). Ionisation from those cores is left out. Pb's 5d shell would add 13% to PbF2's peak.", "on_G₀W₀'s_levels": "The same sum, on ωB97X-D3(BJ)'s orbitals in that basis, with their binding energies from PySCF's G₀W₀ (density-fitted, by analytic continuation), and with no level moved. Each estimates a band of the photoelectron spectrum, without spin–orbit coupling, though beyond about 20 eV a real band often breaks up into satellites. Levels that DFT puts deeper than 40 eV only keep DFT's energies, and are marked so. A level's make-up is Löwdin's, in the free atoms' orbitals.", "dipole_and_polarisability": "ωB97M-V without its VV10 term, in PySCF, with all electrons in x2c-TZVPPall and diffuse functions. The polarisability is the electronic part alone, from the dipole in small static fields."}, "checks_against_measurements": ["On 13 measured peak cross sections of main-group molecules (etchants, CO2 and halides of Si, Ga, Ge and Sn), BEB on Hartree–Fock's levels is off by a mean of 1.54 Å² (20.6%), and it misses the limits that were set beforehand (20% in values, 50% in their differences, and 85% of those with the right sign). Its mean signed error is -9.8%, and its largest is 3.71 Å². Its differences between related molecules are 38% off, and 10 of the 11 that are clearly not zero have the right sign. On those 13, BEB on G₀W₀'s levels is off by 22.7%, and misses the limits too. On 7 more (alcohols, oxides of nitrogen and C2H2), which are too few to judge, the two are off by 12.5% and 20.6%, or 16.1% and 19.5% with a rough value for SiMe4.", "The rates, and the cross sections away from the peak, aren't checked.", "On 240 measured photoelectron bands up to 20 eV, of 50 small closed-shell molecules with no metal (matched in order), G₀W₀ is off by a mean of 0.24 eV (1.6%) and at most 1.0 eV, which passes the limit of 3% that was set beforehand. On 58 measured first bands of closed shells, many with heavy atoms, G₀W₀ is off by a mean of 0.15 eV (1.3%) and at most 0.5 eV, which passes the limit of 3% that was set beforehand. Radicals' aren't checked.", "On 16 measured polarisabilities (of hydrides, halides, three metallocenes and OsO4), ωB97M-V is off by a mean of 0.31 Å³ (3.6%), which passes the limit of 6% that was set beforehand, as do its trends. It had no case like this one, so this counts as unchecked."], "vertical_ionisation_energy_eV": {"ωB97M-V": 10.01, "PBE0-D3(BJ)": 9.83, "r²SCAN-D4": 9.72, "B2GP-PLYP-D3(BJ)": 10.09, "CCSD(T)": 10.11}, "Hartree–Fock_orbitals_[binding_eV,kinetic_eV,electrons]": [[10.5, 35.2, 2, "moved to the ionisation energy"], [12.1, 58.4, 2], [12.7, 54.5, 4], [14.8, 48.4, 2], [16.6, 49.7, 2], [18.4, 32.2, 2], [34.2, 71.8, 4], [558.1, 794.5, 4]], "BEB_cross_section_Å²": {"12 eV": 0.252, "15 eV": 1.05, "20 eV": 2.62, "30 eV": 4.9, "50 eV": 6.8, "70 eV": 7.3, "100 eV": 7.22, "200 eV": 5.89, "500 eV": 3.53, "1000 eV": 2.16}, "its_peak": {"eV": 79, "Å²": 7.34}, "BEB_rate_coefficient_for_Maxwellian_electrons_m³_per_s": {"kT = 2 eV": {"value": 1.6e-16, "with_the_methods'_highest_and_lowest_ionisation_energies": [1.6e-16, 1.9e-16]}, "kT = 3 eV": {"value": 1.4e-15, "with_the_methods'_highest_and_lowest_ionisation_energies": [1.4e-15, 1.5e-15]}, "kT = 5 eV": {"value": 9.4e-15, "with_the_methods'_highest_and_lowest_ionisation_energies": [9.2e-15, 9.8e-15]}, "kT = 10 eV": {"value": 4.9e-14, "with_the_methods'_highest_and_lowest_ionisation_energies": [4.9e-14, 5.1e-14]}}, "on_G₀W₀'s_levels": {"G₀W₀_levels_[binding_eV,kinetic_eV,electrons,make-up]": [[10.1, 43.0, 2, "60% O 2p"], [10.5, 59.8, 2, "99% O 2p"], [11.2, 54.4, 4, "90% O 2p"], [13.6, 48.9, 2, "58% O 2p"], [15.3, 51.3, 2, "71% O 2p"], [17.2, 27.9, 2, "50% Pb 6s, 43% O 2p"], [29.2, 72.1, 4, "74% O 2s"], [521.8, 793.9, 4, "100% O 1s", "DFT's"]], "BEB_cross_section_Å²": {"12 eV": 0.442, "15 eV": 1.51, "20 eV": 3.35, "30 eV": 5.82, "50 eV": 7.88, "70 eV": 8.37, "100 eV": 8.21, "200 eV": 6.64, "500 eV": 3.96, "1000 eV": 2.41}, "its_peak": {"eV": 76, "Å²": 8.39}, "BEB_rate_coefficient_for_Maxwellian_electrons_m³_per_s": {"kT = 2 eV": 2.4e-16, "kT = 3 eV": 1.9e-15, "kT = 5 eV": 1.2e-14, "kT = 10 eV": 6e-14}, "agreement": "Its first level, at 10.07 eV, is 1% above ωB97M-V's vertical ionisation energy. Its peak is 14% above that on Hartree–Fock's levels, and its rate at kT = 3 eV is 37% above theirs."}, "in_ωB97M-V": {"dipole_moment_D": 3.61, "mean_polarisability_Å³": 7.51}, "atoms_in_ωB97X-D3(BJ)_Å": "Pb 0.000 0.000 0.000; O 0.761 -1.942 -0.113; H 0.229 -2.582 -0.593; O 1.642 0.594 1.101; H 2.244 -0.147 1.234", "run_times": ["ωB97X-D3(BJ) relaxations of a neutral species, with its vibrations, and its single points in four functionals and with spin–orbit coupling, and its ions at that structure, its Hartree–Fock orbitals and its dipole in small fields, in PySCF (5 atoms): 238 s on 4 vCPUs (AMD EPYC).", "ωB97X-D3(BJ) single points of a neutral and its cation, with the neutral's Hartree–Fock orbitals and G0W0 levels, in PySCF (5 atoms): 20 s on 4 vCPUs (AMD EPYC)."]}